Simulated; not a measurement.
{"material": "HfRh₃ on 6H-SiC(0001)", "family": "contacts to silicon carbide", "design": {"semiconductor": "6H-SiC", "face": "(0001)", "contact": "HfRh3"}, "name": "HfRh₃ on 6H-SiC(0001)", "semiconductor": "6H-SiC", "semiconductor_face": "(0001)", "contact": "HfRh3", "contact_structure": "relaxed from COD 1537856", "contact_space_group": "Pm-3m", "spin": "none, so any magnetic order is left out", "terminating_element": null, "segregated_element": null, "method": "Periodic cells of alternating semiconductor and contact, each with two interfaces and its own orientation of the contact, which takes the strain. The learned potential PET-MAD chose each cell's endings and arrangement. Our DFT code then relaxed all but the semiconductor's middle in r²SCAN (PAW, 480 eV). A barrier joins r²SCAN's Fermi level to the bulk's HSE06 band edges through the electrostatic potential in that middle, with spin–orbit coupling in the valence edge. It is the named face's, and the interface energy is the mean of that face's and the opposite one's. The interface energy is against the bulk semiconductor and the strained contact, whose strain energy is the learned potential's, at the chemical potentials given, which are in the middle of any range that is left free, and against the pure element for any added atoms. That with no reservoir has each cell at the potentials that favour it least, of those that the two crystals allow. A relaxation has settled once its forces are under 0.12 eV/Å and the next step promises under 0.03 eV, or once they are under 0.35 eV/Å and two steps have gained under 0.03 eV.", "check_against_measurements": {"summary": "This method failed its comparison with measurements on such contacts. Against 8 published barriers of cleanly laid or reacted contacts on bare 6H-SiC, it was 0.39 eV off (root mean square), and 0.18 eV too high on average. Seven more, on oxygen-covered 3C-SiC, were 0.71 eV too low. Over all 15, the difference between two contacts was 0.51 eV off, which is worse than the 0.41 eV of predicting none, and had the right sign in only 12 of 23 pairs that differ by 0.2 eV or more. Most compounds, and interface energies, are unchecked. The calculated gaps are 0.11 to 0.14 eV under the measured ones in Hara's thesis (Kyoto University). So these values are this method's, and aren't known to be a real contact's.", "properties": {}}, "notes": ["on this polar face the barrier is rough, as the potential's slope in the semiconductor's middle is followed in a straight line to the face", "every interface is clean and at 0 K; the search lets the outer 3 to 4 Å of each crystal mix, which for a reactive metal can take up most or all of the contact, as that may be only 11 Å thick", "the search is short and can miss the lowest arrangement, and the barriers have no image lowering or band bending", "the k-mesh is shifted to leave out the zone's centre, so states at a band's very edge aren't sampled; a negative barrier means that the Fermi level lies in the band, and its size is rough", "VASP supplied the band edges' small steps from the k-mesh to the true extrema, and the spin–orbit shift", "the search could add or remove outer atoms, so the element that meets the contact needn't be the one that usually ends this face"], "caution": "Some of these results are doubtful; see the notes after them.", "electron_barrier_eV": 1.15, "hole_barrier_eV": 1.76, "hse06_band_gap_eV": 2.91, "interface_energy_J_per_m2": 0.84, "interface_energy_with_no_reservoir_J_per_m2": 1.51, "values_are": "means over the cells", "cells_without_a_result": 0, "barrier_standard_error_eV": 0.16, "barrier_standard_error_is": "from the 0.27 eV by which such a contact's cells usually scatter", "chemical_potentials_against_the_elements_eV": {"Si": -0.36, "C": -0.36, "Hf": -1.56, "Rh": -0.52}, "cells": [{"contact_face": "(100)", "contact_strains_percent": [-0.0, -3.8], "area_angstrom2": 73.8, "formula": "C72Hf15Rh54Si83", "electron_barrier_eV": 1.13, "hole_barrier_eV": 1.78, "interface_energy_J_per_m2": 0.82, "rough_electron_barrier_at_the_opposite_face_eV": 0.88, "k_mesh": [6, 2, 1], "largest_force_eV_per_angstrom": 0.131, "relaxation_settled": true, "thickest_mixed_layer_angstrom": 0.5, "contact_atoms": 69, "contact_atoms_over_3.6_angstrom_from_the_semiconductors": 36, "structure_from_the_learned_potential": {"lattice_angstrom": [[0.0, 5.329, 0.0], [-13.845, -2.664, 0.0], [-0.392, -0.229, 35.947]], "species": ["Rh", "Hf", "Hf", "Hf", "Hf", "Hf", "Rh", "Rh", "Rh", "Rh", "Rh", "Rh", "Rh", "Rh", "Rh", "Rh", "Rh", "Rh", "Rh", "Rh", "Si", "Si", "Si", "Si", "Si", "Si", "Si", "Si", "Si", "C", "C", "C", "C", "C", "C", "C", "C", "C", "Si", "Si", "Si", "Si", "Si", "Si", "Si", "Si", "Si", "C", "C", "C", "C", "C", "C", "C", "C", "C", "Si", "Si", "Si", "Si", "Si", "Si", "Si", "Si", "Si", "C", "C", "C", "C", "C", "C", "C", "C", "C", "Si", "Si", "Si", "Si", "Si", "Si", "Si", "Si", "Si", "C", "C", "C", "C", "C", "C", "C", "C", "C", "Si", "Si", "Si", "Si", "Si", "Si", "Si", "Si", "Si", "C", "C", "C", "C", "C", "C", "C", "C", "C", "Si", "Si", "Si", "Si", "Si", "Si", "Si", "Si", "Si", "C", "C", "C", "C", "C", "C", "C", "C", "C", "Si", "Si", "Si", "Si", "Si", "Si", "Si", "Si", "Si", "C", "C", "C", "C", "C", "C", "C", "C", "C", "Si", "Si", "Si", "Si", "Si", "Si", "Si", "Si", "Si", "C", "C", "C", "C", "C", "C", "C", "C", "C", "Si", "Si", "Si", "Si", "Si", "Si", "Si", "Si", "Si", "Rh", "Rh", "Rh", "Rh", "Rh", "Rh", "Rh", "Si", "Rh", "Rh", "Si", "Hf", "Hf", "Rh", "Rh", "Rh", "Hf", "Hf", "Rh", "Hf", "Rh", "Rh", "Rh", "Rh", "Rh", "Rh", "Rh", "Rh", "Rh", "Rh", "Rh", "Hf", "Hf", "Hf", "Hf", "Hf", "Rh", "Rh", "Rh", "Rh", "Rh", "Rh", "Rh", "Rh", "Rh", "Rh", "Rh", "Rh", "Rh", "Rh", "Rh"], "cartesian_positions_angstrom": [[-9.226, 1.755, -13.342], [-9.228, -0.906, -13.35], [-6.482, 1.756, -13.334], [-11.981, 1.754, -13.335], [-0.952, 1.757, -13.269], [-3.673, 4.423, -13.272], [-6.43, -0.906, -13.249], [-12.029, -0.908, -13.247], [-0.897, 4.42, -13.183], [-3.726, 1.757, -13.183], [-7.886, 3.067, -11.272], [-10.578, 3.066, -11.275], [-7.884, 0.454, -11.25], [-10.576, 0.453, -11.248], [-13.318, -2.24, -11.079], [-5.148, 3.091, -11.079], [-13.326, 0.42, -11.078], [-5.139, 0.419, -11.074], [-2.316, 3.09, -11.047], [-2.306, 0.426, -11.049], [-9.232, 1.786, -9.817], [-11.97, 1.751, -9.755], [-6.492, 1.753, -9.752], [-6.959, -0.92, -9.734], [-11.506, -0.922, -9.734], [-1.014, 4.415, -9.703], [-3.606, 1.749, -9.702], [-0.681, 1.745, -9.683], [-3.936, 4.41, -9.682], [-7.585, -0.904, -7.916], [-10.877, -0.906, -7.917], [-9.231, 1.787, -7.919], [-12.264, 1.77, -7.873], [-6.198, 1.771, -7.871], [-3.164, 1.766, -7.844], [-1.452, 4.431, -7.845], [-0.122, 1.764, -7.846], [-4.493, 4.428, -7.845], [-9.232, -0.019, -7.371], [-6.088, 0.003, -7.234], [-12.374, 0.003, -7.234], [-7.701, 2.664, -7.236], [-10.762, 2.663, -7.236], [-13.81, 2.667, -7.207], [-4.652, 2.667, -7.206], [-3.011, 0.007, -7.198], [-1.605, 2.672, -7.198], [-12.328, 0.0, -5.349], [-9.23, -0.014, -5.423], [-10.763, 2.663, -5.351], [-6.134, 0.0, -5.349], [-7.7, 2.662, -5.351], [-3.054, 0.004, -5.322], [-4.633, 2.667, -5.329], [0.016, 0.002, -5.329], [-1.564, 2.67, -5.323], [-0.011, 1.778, -4.707], [-10.768, -0.887, -4.734], [-12.299, 1.775, -4.709], [-7.692, -0.888, -4.734], [-9.231, 1.762, -4.731], [-4.606, 4.443, -4.707], [-6.162, 1.776, -4.709], [-1.527, 4.444, -4.7], [-3.089, 1.779, -4.699], [0.0, 1.776, -2.831], [-10.768, -0.888, -2.831], [-12.307, 1.776, -2.831], [-7.692, -0.888, -2.831], [-9.23, 1.776, -2.831], [-4.615, 4.441, -2.831], [-6.153, 1.776, -2.831], [-1.538, 4.441, -2.831], [-3.077, 1.776, -2.831], [-1.538, 0.888, -2.204], [-12.307, -1.776, -2.204], [0.0, 3.553, -2.204], [-9.23, -1.776, -2.204], [-10.768, 0.888, -2.204], [-6.153, 3.553, -2.204], [-7.692, 0.888, -2.204], [-3.077, 3.553, -2.204], [-4.615, 0.888, -2.204], [-1.538, 0.888, -0.317], [-12.307, -1.776, -0.317], [0.0, 3.553, -0.317], [-9.23, -1.776, -0.317], [-10.768, 0.888, -0.317], [-6.153, 3.553, -0.317], [-7.692, 0.888, -0.317], [-3.077, 3.553, -0.317], [-4.615, 0.888, -0.317], [-12.307, 0.0, 0.314], [-9.23, 0.0, 0.314], [-10.768, 2.664, 0.314], [-6.153, 0.0, 0.314], [-7.692, 2.664, 0.314], [-3.077, 0.0, 0.314], [-4.615, 2.664, 0.314], [0.0, 0.0, 0.314], [-1.538, 2.664, 0.314], [-12.307, 0.0, 2.206], [-9.23, 0.0, 2.206], [-10.768, 2.664, 2.206], [-6.153, 0.0, 2.206], [-7.692, 2.664, 2.206], [-3.077, 0.0, 2.206], [-4.615, 2.664, 2.206], [0.0, 0.0, 2.206], [-1.538, 2.664, 2.206], [-1.538, 0.888, 2.831], [-12.307, -1.776, 2.831], [0.0, 3.553, 2.831], [-9.23, -1.776, 2.831], [-10.768, 0.888, 2.831], [-6.153, 3.553, 2.831], [-7.692, 0.888, 2.831], [-3.077, 3.553, 2.831], [-4.615, 0.888, 2.831], [-1.54, 0.889, 4.718], [-12.306, -1.776, 4.717], [0.003, 3.552, 4.722], [-9.23, -1.777, 4.723], [-10.765, 0.89, 4.726], [-6.155, 3.553, 4.72], [-7.691, 0.89, 4.728], [-3.076, 3.553, 4.719], [-4.62, 0.887, 4.72], [0.002, 1.772, 5.344], [-10.769, -0.889, 5.348], [-12.305, 1.779, 5.35], [-7.693, -0.89, 5.349], [-9.228, 1.779, 5.36], [-4.617, 4.437, 5.343], [-6.154, 1.781, 5.351], [-1.535, 4.442, 5.342], [-3.083, 1.776, 5.339], [-3.089, 1.776, 7.228], [-10.773, -0.888, 7.235], [-4.619, 4.436, 7.233], [-13.843, -0.895, 7.234], [-1.534, 4.444, 7.233], [-12.305, 1.782, 7.243], [-7.691, -0.886, 7.243], [-6.148, 1.787, 7.25], [-9.223, 1.783, 7.268], [-1.543, 2.655, 7.832], [-3.085, -0.003, 7.843], [-6.152, 0.007, 7.856], [-12.307, 0.006, 7.864], [-9.239, -0.01, 7.865], [-13.838, 2.661, 7.877], [-4.61, 2.672, 7.884], [-7.676, 2.678, 7.888], [-10.775, 2.676, 7.885], [-1.553, 2.644, 9.707], [-12.319, 0.014, 9.744], [-3.095, -0.022, 9.74], [-6.155, 0.013, 9.743], [-9.251, -0.02, 9.763], [-13.838, -2.654, 9.802], [-4.607, 2.664, 9.802], [-10.773, 2.68, 9.801], [-7.674, 2.68, 9.815], [-1.563, 4.412, 10.309], [-9.22, 1.756, 10.328], [-3.04, 1.738, 10.394], [-0.009, 1.804, 10.4], [-6.116, 1.749, 10.443], [-7.682, -0.819, 10.44], [-4.628, -0.847, 10.452], [-10.82, -0.85, 10.493], [-12.29, 1.748, 10.499], [-0.239, 4.864, 12.172], [-4.376, 2.751, 12.182], [-7.259, 2.916, 12.218], [-11.513, 3.054, 12.512], [-5.413, 0.104, 12.56], [-2.61, 0.709, 12.592], [-13.752, -0.425, 12.661], [-2.101, 3.23, 12.682], [-8.155, 0.161, 12.65], [-11.055, 0.298, 12.688], [-9.418, 2.115, 12.715], [-9.622, -1.124, 14.666], [-4.103, 4.247, 14.635], [-6.836, -1.144, 14.632], [-4.099, 1.586, 14.647], [-1.333, 4.145, 14.676], [-12.465, 1.526, 14.719], [-6.829, 1.547, 14.666], [-12.358, -1.142, 14.783], [-1.298, 1.458, 14.825], [-9.651, 1.523, 14.877], [-13.788, 0.194, 16.717], [-11.016, 2.849, 16.724], [-5.459, 2.88, 16.654], [-2.726, 0.184, 16.69], [-8.205, 0.182, 16.673], [-2.725, 2.864, 16.68], [-13.768, -2.483, 16.731], [-8.208, 2.866, 16.672], [-5.461, 0.212, 16.65], [-11.036, 0.169, 16.721], [-1.342, 1.53, 18.701], [-12.406, 1.521, 18.707], [-6.836, 1.538, 18.665], [-4.09, 4.194, 18.691], [-9.612, -1.144, 18.669], [-1.34, 4.192, 18.705], [-12.414, -1.143, 18.713], [-6.826, -1.127, 18.674], [-4.084, 1.529, 18.695], [-9.608, 1.516, 18.673], [-13.8, 0.193, 20.697], [-11.013, 2.858, 20.656], [-5.457, 2.864, 20.688], [-2.707, 0.196, 20.723], [-8.218, 0.193, 20.649], [-2.707, 2.86, 20.723], [-13.796, -2.469, 20.696], [-8.218, 2.861, 20.649], [-5.456, 0.196, 20.688], [-11.014, 0.187, 20.655]]}, "structure_relaxed_in_r2scan": {"lattice_angstrom": [[0.0, 5.329, 0.0], [-13.845, -2.664, 0.0], [-0.367, -0.24, 35.982]], "species": ["Rh", "Hf", "Hf", "Hf", "Hf", "Hf", "Rh", "Rh", "Rh", "Rh", "Rh", "Rh", "Rh", "Rh", "Rh", "Rh", "Rh", "Rh", "Rh", "Rh", "Si", "Si", "Si", "Si", "Si", "Si", "Si", "Si", "Si", "C", "C", "C", "C", "C", "C", "C", "C", "C", "Si", "Si", "Si", "Si", "Si", "Si", "Si", "Si", "Si", "C", "C", "C", "C", "C", "C", "C", "C", "C", "Si", "Si", "Si", "Si", "Si", "Si", "Si", "Si", "Si", "C", "C", "C", "C", "C", "C", "C", "C", "C", "Si", "Si", "Si", "Si", "Si", "Si", "Si", "Si", "Si", "C", "C", "C", "C", "C", "C", "C", "C", "C", "Si", "Si", "Si", "Si", "Si", "Si", "Si", "Si", "Si", "C", "C", "C", "C", "C", "C", "C", "C", "C", "Si", "Si", "Si", "Si", "Si", "Si", "Si", "Si", "Si", "C", "C", "C", "C", "C", "C", "C", "C", "C", "Si", "Si", "Si", "Si", "Si", "Si", "Si", "Si", "Si", "C", "C", "C", "C", "C", "C", "C", "C", "C", "Si", "Si", "Si", "Si", "Si", "Si", "Si", "Si", "Si", "C", "C", "C", "C", "C", "C", "C", "C", "C", "Si", "Si", "Si", "Si", "Si", "Si", "Si", "Si", "Si", "Rh", "Rh", "Rh", "Rh", "Rh", "Rh", "Rh", "Si", "Rh", "Rh", "Si", "Hf", "Hf", "Rh", "Rh", "Rh", "Hf", "Hf", "Rh", "Hf", "Rh", "Rh", "Rh", "Rh", "Rh", "Rh", "Rh", "Rh", "Rh", "Rh", "Rh", "Hf", "Hf", "Hf", "Hf", "Hf", "Rh", "Rh", "Rh", "Rh", "Rh", "Rh", "Rh", "Rh", "Rh", "Rh", "Rh", "Rh", "Rh", "Rh", "Rh"], "cartesian_positions_angstrom": [[-9.228, 1.754, -13.364], [-9.228, -0.907, -13.345], [-6.482, 1.751, -13.346], [-11.978, 1.748, -13.351], [-0.951, 1.749, -13.299], [-3.668, 4.416, -13.302], [-6.423, -0.91, -13.26], [-12.037, -0.916, -13.261], [-0.894, 4.413, -13.202], [-3.726, 1.749, -13.203], [-7.883, 3.066, -11.294], [-10.575, 3.064, -11.297], [-7.886, 0.452, -11.268], [-10.574, 0.449, -11.274], [-13.331, -2.251, -11.111], [-5.128, 3.079, -11.111], [-13.332, 0.416, -11.107], [-5.128, 0.417, -11.105], [-2.308, 3.078, -11.079], [-2.307, 0.414, -11.081], [-9.231, 1.786, -9.837], [-11.998, 1.75, -9.767], [-6.461, 1.752, -9.765], [-7.003, -0.922, -9.742], [-11.453, -0.923, -9.744], [-1.051, 4.408, -9.713], [-3.565, 1.743, -9.713], [-0.632, 1.741, -9.687], [-3.984, 4.406, -9.686], [-7.585, -0.902, -7.908], [-10.875, -0.902, -7.908], [-9.231, 1.794, -7.928], [-12.27, 1.773, -7.877], [-6.19, 1.773, -7.875], [-3.158, 1.766, -7.841], [-1.457, 4.431, -7.842], [-0.119, 1.765, -7.843], [-4.496, 4.429, -7.842], [-9.23, -0.01, -7.374], [-6.089, 0.007, -7.235], [-12.371, 0.007, -7.236], [-7.696, 2.662, -7.246], [-10.765, 2.662, -7.246], [-13.814, 2.667, -7.211], [-4.646, 2.667, -7.21], [-3.016, 0.008, -7.199], [-1.6, 2.672, -7.2], [-12.328, 0.002, -5.345], [-9.23, -0.012, -5.418], [-10.762, 2.661, -5.352], [-6.132, 0.002, -5.344], [-7.698, 2.661, -5.352], [-3.053, 0.006, -5.32], [-4.632, 2.667, -5.327], [0.017, 0.003, -5.327], [-1.563, 2.67, -5.32], [-0.009, 1.779, -4.711], [-10.767, -0.889, -4.739], [-12.3, 1.777, -4.714], [-7.693, -0.889, -4.739], [-9.23, 1.765, -4.737], [-4.606, 4.443, -4.711], [-6.16, 1.777, -4.714], [-1.528, 4.444, -4.704], [-3.087, 1.78, -4.703], [0.0, 1.776, -2.831], [-10.768, -0.888, -2.831], [-12.307, 1.776, -2.831], [-7.692, -0.888, -2.831], [-9.23, 1.776, -2.831], [-4.615, 4.441, -2.831], [-6.153, 1.776, -2.831], [-1.538, 4.441, -2.831], [-3.077, 1.776, -2.831], [-1.538, 0.888, -2.204], [-12.307, -1.776, -2.204], [0.0, 3.553, -2.204], [-9.23, -1.776, -2.204], [-10.768, 0.888, -2.204], [-6.153, 3.553, -2.204], [-7.692, 0.888, -2.204], [-3.077, 3.553, -2.204], [-4.615, 0.888, -2.204], [-1.538, 0.888, -0.317], [-12.307, -1.776, -0.317], [0.0, 3.553, -0.317], [-9.23, -1.776, -0.317], [-10.768, 0.888, -0.317], [-6.153, 3.553, -0.317], [-7.692, 0.888, -0.317], [-3.077, 3.553, -0.317], [-4.615, 0.888, -0.317], [-12.307, 0.0, 0.314], [-9.23, 0.0, 0.314], [-10.768, 2.664, 0.314], [-6.153, 0.0, 0.314], [-7.692, 2.664, 0.314], [-3.077, 0.0, 0.314], [-4.615, 2.664, 0.314], [0.0, 0.0, 0.314], [-1.538, 2.664, 0.314], [-12.307, 0.0, 2.206], [-9.23, 0.0, 2.206], [-10.768, 2.664, 2.206], [-6.153, 0.0, 2.206], [-7.692, 2.664, 2.206], [-3.077, 0.0, 2.206], [-4.615, 2.664, 2.206], [0.0, 0.0, 2.206], [-1.538, 2.664, 2.206], [-1.538, 0.888, 2.831], [-12.307, -1.776, 2.831], [0.0, 3.553, 2.831], [-9.23, -1.776, 2.831], [-10.768, 0.888, 2.831], [-6.153, 3.553, 2.831], [-7.692, 0.888, 2.831], [-3.077, 3.553, 2.831], [-4.615, 0.888, 2.831], [-1.543, 0.892, 4.714], [-12.309, -1.775, 4.715], [-0.001, 3.554, 4.716], [-9.233, -1.774, 4.72], [-10.77, 0.892, 4.72], [-6.158, 3.555, 4.717], [-7.696, 0.893, 4.722], [-3.08, 3.555, 4.716], [-4.622, 0.888, 4.715], [-0.002, 1.777, 5.343], [-10.773, -0.885, 5.348], [-12.308, 1.78, 5.347], [-7.696, -0.883, 5.349], [-9.234, 1.78, 5.359], [-4.621, 4.44, 5.344], [-6.157, 1.781, 5.349], [-1.539, 4.445, 5.34], [-3.087, 1.777, 5.338], [-3.095, 1.776, 7.221], [-10.78, -0.881, 7.231], [-4.626, 4.442, 7.232], [-13.852, -0.887, 7.228], [-1.543, 4.445, 7.225], [-12.313, 1.785, 7.234], [-7.697, -0.879, 7.235], [-6.156, 1.787, 7.24], [-9.237, 1.782, 7.256], [-1.555, 2.66, 7.84], [-3.089, 0.0, 7.847], [-6.16, 0.012, 7.868], [-12.316, 0.011, 7.869], [-9.244, -0.008, 7.882], [-13.847, 2.667, 7.863], [-4.62, 2.672, 7.876], [-7.69, 2.68, 7.872], [-10.785, 2.682, 7.88], [-1.573, 2.658, 9.708], [-12.335, 0.024, 9.748], [-3.099, -0.014, 9.74], [-6.17, 0.013, 9.758], [-9.264, -0.019, 9.781], [-13.854, -2.636, 9.768], [-4.629, 2.664, 9.783], [-10.784, 2.686, 9.783], [-7.702, 2.684, 9.762], [-1.563, 4.425, 10.316], [-9.236, 1.767, 10.348], [-3.064, 1.75, 10.406], [-0.031, 1.812, 10.407], [-6.161, 1.773, 10.428], [-7.69, -0.848, 10.46], [-4.626, -0.856, 10.441], [-10.839, -0.848, 10.493], [-12.317, 1.769, 10.458], [-0.214, 4.848, 12.169], [-4.328, 2.767, 12.206], [-7.164, 2.888, 12.326], [-11.459, 2.986, 12.503], [-5.378, 0.074, 12.565], [-2.605, 0.654, 12.608], [-13.756, -0.448, 12.685], [-2.083, 3.246, 12.71], [-8.079, 0.138, 12.67], [-10.985, 0.226, 12.75], [-9.348, 2.083, 12.701], [-9.588, -1.159, 14.684], [-4.078, 4.204, 14.672], [-6.81, -1.116, 14.649], [-4.092, 1.534, 14.63], [-1.302, 4.144, 14.683], [-12.452, 1.508, 14.709], [-6.802, 1.562, 14.73], [-12.316, -1.16, 14.759], [-1.278, 1.438, 14.826], [-9.626, 1.479, 14.866], [-13.763, 0.179, 16.715], [-10.985, 2.824, 16.725], [-5.431, 2.871, 16.676], [-2.695, 0.162, 16.692], [-8.186, 0.17, 16.695], [-2.696, 2.836, 16.68], [-13.736, -2.499, 16.728], [-8.185, 2.854, 16.69], [-5.442, 0.205, 16.681], [-11.011, 0.147, 16.726], [-1.31, 1.511, 18.711], [-12.372, 1.505, 18.729], [-6.813, 1.521, 18.704], [-4.058, 4.18, 18.721], [-9.592, -1.156, 18.703], [-1.306, 4.174, 18.697], [-12.39, -1.156, 18.729], [-6.804, -1.143, 18.689], [-4.055, 1.518, 18.7], [-9.585, 1.508, 18.683], [-13.772, 0.177, 20.706], [-10.986, 2.85, 20.676], [-5.431, 2.847, 20.702], [-2.677, 0.18, 20.728], [-8.197, 0.176, 20.669], [-2.678, 2.842, 20.728], [-13.773, -2.489, 20.705], [-8.195, 2.851, 20.672], [-5.43, 0.184, 20.702], [-10.986, 0.174, 20.673]]}}, {"contact_face": "(111)", "contact_strains_percent": [-3.8, -3.8], "area_angstrom2": 24.6, "formula": "C27Hf6Rh18Si30", "electron_barrier_eV": 1.37, "hole_barrier_eV": 1.54, "interface_energy_J_per_m2": 0.56, "rough_electron_barrier_at_the_opposite_face_eV": 1.48, "k_mesh": [6, 6, 1], "largest_force_eV_per_angstrom": 0.072, "relaxation_settled": true, "thickest_mixed_layer_angstrom": 2.0, "contact_atoms": 24, "contact_atoms_over_3.6_angstrom_from_the_semiconductors": 12, "structure_from_the_learned_potential": {"lattice_angstrom": [[0.0, 5.329, 0.0], [-4.615, -2.664, 0.0], [-0.825, -2.245, 38.862]], "species": ["Hf", "Rh", "Rh", "Rh", "Rh", "Rh", "Rh", "Hf", "Si", "Si", "C", "C", "C", "Si", "Si", "Si", "C", "C", "C", "Si", "Si", "Si", "C", "C", "C", "Si", "Si", "Si", "C", "C", "C", "Si", "Si", "Si", "C", "C", "C", "Si", "Si", "Si", "C", "C", "C", "Si", "Si", "Si", "C", "C", "C", "Si", "Si", "Si", "C", "C", "C", "Si", "Si", "Si", "C", "C", "C", "Si", "Si", "Si", "Rh", "Rh", "Rh", "Hf", "Si", "Hf", "Rh", "Rh", "Rh", "Hf", "Rh", "Rh", "Rh", "Hf", "Rh", "Rh", "Rh"], "cartesian_positions_angstrom": [[-4.618, 0.884, -16.233], [-2.292, 2.187, -16.075], [-2.292, -0.426, -16.075], [-0.029, 0.881, -16.08], [-3.842, 2.234, -13.821], [-3.833, -0.463, -13.818], [-1.557, 3.543, -13.818], [-1.538, 0.883, -13.015], [-4.615, 0.886, -12.158], [-3.078, -1.783, -12.135], [-1.539, 0.888, -10.512], [-0.0, 3.552, -10.332], [-3.077, 3.552, -10.32], [-3.032, 1.746, -9.763], [-1.536, -0.835, -9.764], [-0.048, 1.751, -9.764], [-3.07, 1.771, -7.874], [-1.539, -0.879, -7.875], [-0.01, 1.772, -7.875], [-4.613, 2.663, -7.235], [-1.54, 2.667, -7.235], [-3.081, -0.003, -7.236], [-3.08, -0.001, -5.346], [0.0, -0.001, -5.345], [-1.54, 2.666, -5.345], [-0.001, 1.776, -4.718], [-1.539, 4.441, -4.718], [-3.077, 1.776, -4.718], [0.0, 1.776, -2.831], [-1.538, 4.441, -2.831], [-3.077, 1.776, -2.831], [-1.538, 0.888, -2.204], [-3.077, -1.776, -2.204], [0.0, 3.553, -2.204], [-1.538, 0.888, -0.317], [-3.077, -1.776, -0.317], [0.0, 3.553, -0.317], [-3.077, 0.0, 0.314], [0.0, 0.0, 0.314], [-1.538, 2.664, 0.314], [-3.077, 0.0, 2.206], [0.0, 0.0, 2.206], [-1.538, 2.664, 2.206], [-1.538, 0.888, 2.831], [-3.077, -1.776, 2.831], [0.0, 3.553, 2.831], [-1.538, 0.887, 4.72], [-3.077, -1.776, 4.721], [0.001, 3.555, 4.722], [-0.002, 1.777, 5.345], [-1.539, 4.439, 5.349], [-3.074, 1.778, 5.35], [-4.62, -0.886, 7.232], [-1.54, 4.439, 7.239], [-3.071, 1.781, 7.243], [-3.085, -0.003, 7.859], [-4.618, 2.669, 7.86], [-1.528, 2.669, 7.882], [-3.092, -0.001, 9.749], [-4.613, 2.665, 9.752], [-1.507, 2.673, 9.778], [-3.076, 1.771, 10.33], [-1.55, -0.828, 10.425], [-4.58, -0.922, 10.497], [-1.803, 2.686, 12.099], [-1.606, 0.067, 12.65], [-4.081, -1.141, 12.87], [-3.945, 1.46, 13.482], [-2.145, 3.688, 14.126], [-0.837, 1.309, 15.63], [-3.134, -0.03, 15.657], [-3.17, 2.6, 15.876], [-0.767, 3.967, 15.917], [-2.373, 3.98, 18.142], [-2.356, 1.297, 18.081], [-0.056, 2.62, 18.108], [-0.063, 5.312, 18.162], [-3.898, 1.299, 20.494], [-3.892, -1.365, 20.423], [-1.597, -0.039, 20.417], [-1.593, 2.634, 20.393]]}, "structure_relaxed_in_r2scan": {"lattice_angstrom": [[0.0, 5.329, 0.0], [-4.615, -2.664, 0.0], [-0.813, -2.241, 38.878]], "species": ["Hf", "Rh", "Rh", "Rh", "Rh", "Rh", "Rh", "Hf", "Si", "Si", "C", "C", "C", "Si", "Si", "Si", "C", "C", "C", "Si", "Si", "Si", "C", "C", "C", "Si", "Si", "Si", "C", "C", "C", "Si", "Si", "Si", "C", "C", "C", "Si", "Si", "Si", "C", "C", "C", "Si", "Si", "Si", "C", "C", "C", "Si", "Si", "Si", "C", "C", "C", "Si", "Si", "Si", "C", "C", "C", "Si", "Si", "Si", "Rh", "Rh", "Rh", "Hf", "Si", "Hf", "Rh", "Rh", "Rh", "Hf", "Rh", "Rh", "Rh", "Hf", "Rh", "Rh", "Rh"], "cartesian_positions_angstrom": [[-4.624, 0.882, -16.199], [-2.298, 2.182, -16.08], [-2.301, -0.426, -16.094], [-0.043, 0.882, -16.082], [-3.834, 2.233, -13.827], [-3.837, -0.457, -13.826], [-1.55, 3.552, -13.827], [-1.534, 0.886, -12.983], [-4.613, 0.886, -12.152], [-3.076, -1.778, -12.12], [-1.537, 0.888, -10.502], [0.001, 3.553, -10.327], [-3.076, 3.553, -10.306], [-3.038, 1.751, -9.764], [-1.535, -0.842, -9.764], [-0.04, 1.756, -9.764], [-3.069, 1.772, -7.87], [-1.538, -0.879, -7.87], [-0.008, 1.772, -7.87], [-4.613, 2.663, -7.241], [-1.538, 2.667, -7.241], [-3.078, -0.001, -7.241], [-3.078, -0.001, -5.345], [0.001, -0.001, -5.345], [-1.539, 2.666, -5.345], [-0.0, 1.776, -4.72], [-1.538, 4.441, -4.72], [-3.077, 1.777, -4.72], [0.0, 1.776, -2.831], [-1.538, 4.441, -2.831], [-3.077, 1.776, -2.831], [-1.538, 0.888, -2.204], [-3.077, -1.776, -2.204], [0.0, 3.553, -2.204], [-1.538, 0.888, -0.317], [-3.077, -1.776, -0.317], [0.0, 3.553, -0.317], [-3.077, 0.0, 0.314], [0.0, 0.0, 0.314], [-1.538, 2.664, 0.314], [-3.077, 0.0, 2.206], [0.0, 0.0, 2.206], [-1.538, 2.664, 2.206], [-1.538, 0.888, 2.831], [-3.077, -1.776, 2.831], [0.0, 3.553, 2.831], [-1.539, 0.885, 4.717], [-3.078, -1.778, 4.718], [0.0, 3.551, 4.72], [-0.002, 1.774, 5.344], [-1.539, 4.438, 5.346], [-3.075, 1.775, 5.346], [-4.616, -0.894, 7.23], [-1.539, 4.436, 7.234], [-3.07, 1.776, 7.235], [-3.083, -0.006, 7.857], [-4.615, 2.66, 7.86], [-1.527, 2.664, 7.872], [-3.088, -0.007, 9.747], [-4.607, 2.65, 9.754], [-1.498, 2.661, 9.764], [-3.066, 1.765, 10.33], [-1.55, -0.856, 10.411], [-4.583, -0.928, 10.48], [-1.834, 2.684, 12.129], [-1.592, 0.069, 12.618], [-4.093, -1.114, 12.849], [-3.943, 1.454, 13.534], [-2.165, 3.728, 14.126], [-0.842, 1.316, 15.624], [-3.139, -0.028, 15.705], [-3.166, 2.618, 15.9], [-0.789, 3.971, 15.937], [-2.367, 3.975, 18.173], [-2.357, 1.294, 18.097], [-0.049, 2.62, 18.125], [-0.063, 5.31, 18.18], [-3.894, 1.293, 20.529], [-3.889, -1.368, 20.448], [-1.592, -0.042, 20.44], [-1.586, 2.623, 20.412]]}}, {"contact_face": "(110)", "contact_strains_percent": [4.8, -3.8], "area_angstrom2": 65.6, "formula": "C64Hf15Rh50Si74", "electron_barrier_eV": 0.96, "hole_barrier_eV": 1.95, "interface_energy_J_per_m2": 1.14, "rough_electron_barrier_at_the_opposite_face_eV": 1.38, "k_mesh": [6, 2, 1], "largest_force_eV_per_angstrom": 0.097, "relaxation_settled": true, "thickest_mixed_layer_angstrom": 1.8, "contact_atoms": 65, "contact_atoms_over_3.6_angstrom_from_the_semiconductors": 39, "structure_from_the_learned_potential": {"lattice_angstrom": [[0.0, 5.329, 0.0], [-12.307, 0.0, 0.0], [-4.489, 2.046, 37.304]], "species": ["Rh", "Rh", "Rh", "Rh", "Rh", "Rh", "Hf", "Hf", "Hf", "Rh", "Rh", "Rh", "Si", "Rh", "Rh", "Rh", "Rh", "Rh", "Rh", "Si", "Si", "Si", "Si", "Si", "Si", "Si", "Si", "C", "C", "C", "C", "C", "C", "C", "C", "Si", "Si", "Si", "Si", "Si", "Si", "Si", "Si", "C", "C", "C", "C", "C", "C", "C", "C", "Si", "Si", "Si", "Si", "Si", "Si", "Si", "Si", "C", "C", "C", "C", "C", "C", "C", "C", "Si", "Si", "Si", "Si", "Si", "Si", "Si", "Si", "C", "C", "C", "C", "C", "C", "C", "C", "Si", "Si", "Si", "Si", "Si", "Si", "Si", "Si", "C", "C", "C", "C", "C", "C", "C", "C", "Si", "Si", "Si", "Si", "Si", "Si", "Si", "Si", "C", "C", "C", "C", "C", "C", "C", "C", "Si", "Si", "Si", "Si", "Si", "Si", "Si", "Si", "C", "C", "C", "C", "C", "C", "C", "C", "Si", "Si", "Si", "Si", "Si", "Si", "Si", "Si", "C", "C", "C", "C", "C", "C", "C", "C", "Si", "Si", "Si", "Si", "Si", "Si", "Si", "Si", "Rh", "Rh", "Rh", "Rh", "Rh", "Si", "Rh", "Rh", "Rh", "Hf", "Hf", "Hf", "Rh", "Rh", "Rh", "Rh", "Rh", "Rh", "Hf", "Hf", "Hf", "Rh", "Rh", "Rh", "Rh", "Rh", "Rh", "Rh", "Rh", "Rh", "Hf", "Hf", "Hf", "Rh", "Rh", "Rh", "Rh", "Rh", "Rh", "Rh", "Rh", "Rh", "Hf", "Hf", "Hf", "Rh", "Rh", "Rh"], "cartesian_positions_angstrom": [[-3.213, 0.97, -14.5], [-7.322, 3.391, -14.166], [-11.393, 3.383, -14.091], [-7.339, 0.727, -14.144], [-11.384, 0.716, -14.071], [-3.134, 3.521, -14.126], [-5.265, 2.094, -12.974], [-1.099, 2.073, -12.861], [-9.329, 2.056, -12.818], [-5.364, 4.738, -12.864], [-9.313, 4.672, -12.698], [-0.935, 4.726, -12.525], [-3.108, 0.007, -12.543], [-7.0, 3.47, -11.22], [-7.42, 0.784, -11.23], [-11.219, 0.639, -11.187], [-3.238, 3.49, -11.177], [-11.493, 3.297, -11.127], [-4.343, 0.846, -10.768], [-1.264, 4.14, -10.011], [-9.331, 1.634, -9.948], [-4.99, 4.19, -9.812], [-0.257, 1.726, -9.677], [-6.129, 1.89, -9.702], [-2.634, 1.817, -9.648], [-8.092, 4.566, -9.615], [-10.403, 4.502, -9.592], [-1.494, 4.419, -8.001], [-9.246, 1.786, -7.961], [-4.671, 4.401, -7.916], [-12.294, 1.77, -7.822], [-6.171, 1.783, -7.839], [-3.04, 1.787, -7.822], [-7.715, 4.471, -7.795], [-10.76, 4.456, -7.779], [-3.071, 5.295, -7.349], [-10.762, 2.662, -7.242], [-0.009, 5.319, -7.242], [-7.718, 2.674, -7.249], [-6.162, 5.326, -7.23], [-4.609, 2.649, -7.236], [-1.512, 2.678, -7.209], [-9.24, 0.037, -7.177], [-9.233, 0.021, -5.309], [-10.761, 2.661, -5.345], [-6.149, 5.328, -5.342], [-7.704, 2.664, -5.352], [-3.074, 5.309, -5.405], [-4.615, 2.658, -5.347], [-0.014, -0.004, -5.346], [-1.532, 2.674, -5.33], [-10.776, 4.442, -4.715], [0.002, 1.775, -4.717], [-7.691, 4.444, -4.714], [-9.232, 1.787, -4.7], [-4.607, 4.437, -4.728], [-6.155, 1.776, -4.719], [-1.546, 4.443, -4.717], [-3.074, 1.763, -4.735], [-10.768, 4.441, -2.831], [0.0, 1.776, -2.831], [-7.692, 4.441, -2.831], [-9.23, 1.776, -2.831], [-4.615, 4.441, -2.831], [-6.153, 1.776, -2.831], [-1.538, 4.441, -2.831], [-3.077, 1.776, -2.831], [0.0, 3.553, -2.204], [-1.538, 0.888, -2.204], [-9.23, 3.553, -2.204], [-10.768, 0.888, -2.204], [-6.153, 3.553, -2.204], [-7.692, 0.888, -2.204], [-3.077, 3.553, -2.204], [-4.615, 0.888, -2.204], [0.0, 3.553, -0.317], [-1.538, 0.888, -0.317], [-9.23, 3.553, -0.317], [-10.768, 0.888, -0.317], [-6.153, 3.553, -0.317], [-7.692, 0.888, -0.317], [-3.077, 3.553, -0.317], [-4.615, 0.888, -0.317], [-9.23, 0.0, 0.314], [-10.768, 2.664, 0.314], [-6.153, 5.329, 0.314], [-7.692, 2.664, 0.314], [-3.077, 5.329, 0.314], [-4.615, 2.664, 0.314], [0.0, 0.0, 0.314], [-1.538, 2.664, 0.314], [-9.23, 0.0, 2.206], [-10.768, 2.664, 2.206], [-6.153, 5.329, 2.206], [-7.692, 2.664, 2.206], [-3.077, 5.329, 2.206], [-4.615, 2.664, 2.206], [0.0, 0.0, 2.206], [-1.538, 2.664, 2.206], [0.0, 3.553, 2.831], [-1.538, 0.888, 2.831], [-9.23, 3.553, 2.831], [-10.768, 0.888, 2.831], [-6.153, 3.553, 2.831], [-7.692, 0.888, 2.831], [-3.077, 3.553, 2.831], [-4.615, 0.888, 2.831], [0.001, 3.554, 4.721], [-1.538, 0.891, 4.718], [-9.228, 3.553, 4.726], [-10.764, 0.89, 4.722], [-6.155, 3.553, 4.726], [-7.692, 0.883, 4.727], [-3.077, 3.554, 4.721], [-4.619, 0.89, 4.723], [-10.767, 4.442, 5.343], [0.003, 1.775, 5.34], [-7.692, 4.436, 5.361], [-9.223, 1.778, 5.349], [-4.616, 4.442, 5.344], [-6.16, 1.778, 5.349], [-1.538, 4.446, 5.335], [-3.08, 1.775, 5.34], [-1.539, 4.45, 7.229], [-12.302, 1.775, 7.233], [-3.083, 1.775, 7.233], [-10.77, 4.444, 7.237], [-4.614, 4.445, 7.238], [-9.218, 1.781, 7.248], [-6.166, 1.78, 7.248], [-7.692, 4.435, 7.269], [-1.539, 2.675, 7.831], [-12.309, 5.325, 7.859], [-3.075, 5.325, 7.86], [-10.756, 2.665, 7.85], [-4.629, 2.665, 7.851], [-9.238, 5.339, 7.869], [-6.147, 5.339, 7.87], [-7.692, 2.658, 7.92], [-1.54, 2.674, 9.719], [-0.02, 5.308, 9.763], [-3.059, 5.307, 9.766], [-9.25, 5.334, 9.769], [-6.135, 5.334, 9.77], [-10.749, 2.651, 9.746], [-4.636, 2.65, 9.746], [-7.693, 2.626, 9.849], [-0.018, 1.786, 10.289], [-3.06, 1.785, 10.289], [-7.692, 4.489, 10.326], [-10.762, 4.409, 10.384], [-4.623, 4.408, 10.386], [-1.538, 4.4, 10.509], [-9.289, 1.741, 10.544], [-6.094, 1.741, 10.546], [-12.013, 0.152, 12.058], [-3.375, 0.159, 12.063], [-7.695, 3.031, 12.117], [-3.55, 2.858, 12.27], [-11.835, 2.852, 12.27], [-7.693, 0.41, 12.658], [-5.628, 1.391, 13.117], [-9.758, 1.39, 13.121], [-1.542, 1.518, 13.572], [-1.543, 4.142, 13.605], [-9.841, 4.083, 13.568], [-5.546, 4.084, 13.572], [-7.689, 2.729, 14.757], [-11.778, 0.155, 14.802], [-3.61, 0.155, 14.806], [-3.599, 2.792, 14.959], [-11.788, 2.791, 14.953], [-7.691, 0.043, 14.931], [-5.648, 1.452, 16.206], [-9.737, 1.45, 16.197], [-1.546, 1.445, 16.273], [-5.647, 4.114, 16.248], [-9.736, 4.112, 16.242], [-1.54, 4.122, 16.288], [-3.601, 2.785, 17.652], [-7.688, 2.787, 17.547], [-11.792, 2.785, 17.641], [-3.604, 0.125, 17.611], [-7.683, 0.127, 17.677], [-11.786, 0.125, 17.6], [-5.626, 4.125, 18.996], [-9.754, 4.126, 18.972], [-1.548, 4.133, 19.003], [-5.622, 1.455, 18.99], [-9.753, 1.456, 18.964], [-1.544, 1.466, 19.014], [-3.572, 0.133, 20.39], [-7.664, 0.097, 20.417], [-11.828, 0.132, 20.363], [-3.575, 2.797, 20.402], [-7.683, 2.739, 20.228], [-11.827, 2.797, 20.38], [-5.561, 1.477, 21.763], [-9.794, 1.469, 21.692], [-1.549, 1.451, 21.814], [-5.56, 4.153, 21.769], [-9.806, 4.147, 21.677], [-1.551, 4.114, 21.771]]}, "structure_relaxed_in_r2scan": {"lattice_angstrom": [[0.0, 5.329, 0.0], [-12.307, 0.0, 0.0], [-4.476, 2.036, 37.302]], "species": ["Rh", "Rh", "Rh", "Rh", "Rh", "Rh", "Hf", "Hf", "Hf", "Rh", "Rh", "Rh", "Si", "Rh", "Rh", "Rh", "Rh", "Rh", "Rh", "Si", "Si", "Si", "Si", "Si", "Si", "Si", "Si", "C", "C", "C", "C", "C", "C", "C", "C", "Si", "Si", "Si", "Si", "Si", "Si", "Si", "Si", "C", "C", "C", "C", "C", "C", "C", "C", "Si", "Si", "Si", "Si", "Si", "Si", "Si", "Si", "C", "C", "C", "C", "C", "C", "C", "C", "Si", "Si", "Si", "Si", "Si", "Si", "Si", "Si", "C", "C", "C", "C", "C", "C", "C", "C", "Si", "Si", "Si", "Si", "Si", "Si", "Si", "Si", "C", "C", "C", "C", "C", "C", "C", "C", "Si", "Si", "Si", "Si", "Si", "Si", "Si", "Si", "C", "C", "C", "C", "C", "C", "C", "C", "Si", "Si", "Si", "Si", "Si", "Si", "Si", "Si", "C", "C", "C", "C", "C", "C", "C", "C", "Si", "Si", "Si", "Si", "Si", "Si", "Si", "Si", "C", "C", "C", "C", "C", "C", "C", "C", "Si", "Si", "Si", "Si", "Si", "Si", "Si", "Si", "Rh", "Rh", "Rh", "Rh", "Rh", "Si", "Rh", "Rh", "Rh", "Hf", "Hf", "Hf", "Rh", "Rh", "Rh", "Rh", "Rh", "Rh", "Hf", "Hf", "Hf", "Rh", "Rh", "Rh", "Rh", "Rh", "Rh", "Rh", "Rh", "Rh", "Hf", "Hf", "Hf", "Rh", "Rh", "Rh", "Rh", "Rh", "Rh", "Rh", "Rh", "Rh", "Hf", "Hf", "Hf", "Rh", "Rh", "Rh"], "cartesian_positions_angstrom": [[-3.262, 0.956, -14.505], [-7.327, 3.396, -14.164], [-11.394, 3.384, -14.089], [-7.335, 0.736, -14.124], [-11.39, 0.72, -14.046], [-3.149, 3.521, -14.146], [-5.268, 2.104, -12.987], [-1.122, 2.06, -12.9], [-9.329, 2.071, -12.814], [-5.362, 4.737, -12.857], [-9.313, 4.691, -12.712], [-0.913, 4.681, -12.507], [-3.066, -0.007, -12.567], [-7.01, 3.435, -11.203], [-7.393, 0.758, -11.235], [-11.218, 0.643, -11.196], [-3.273, 3.523, -11.176], [-11.481, 3.275, -11.118], [-4.311, 0.878, -10.812], [-1.27, 4.107, -9.987], [-9.324, 1.584, -9.952], [-5.006, 4.246, -9.831], [-0.263, 1.728, -9.68], [-6.115, 1.864, -9.711], [-2.641, 1.867, -9.647], [-8.071, 4.571, -9.61], [-10.42, 4.514, -9.598], [-1.492, 4.413, -7.989], [-9.24, 1.777, -7.962], [-4.679, 4.408, -7.924], [-12.295, 1.763, -7.818], [-6.166, 1.787, -7.848], [-3.04, 1.789, -7.815], [-7.717, 4.472, -7.787], [-10.759, 4.451, -7.778], [-3.071, 5.298, -7.353], [-10.76, 2.655, -7.252], [-0.007, 5.318, -7.24], [-7.716, 2.673, -7.256], [-6.162, 5.33, -7.231], [-4.61, 2.657, -7.24], [-1.51, 2.67, -7.203], [-9.242, 0.031, -7.175], [-9.233, 0.021, -5.305], [-10.758, 2.661, -5.346], [-6.148, 5.332, -5.339], [-7.703, 2.664, -5.35], [-3.074, 5.31, -5.4], [-4.615, 2.66, -5.345], [-0.012, -0.005, -5.339], [-1.529, 2.673, -5.322], [-10.776, 4.441, -4.72], [0.006, 1.774, -4.72], [-7.691, 4.445, -4.72], [-9.232, 1.787, -4.704], [-4.607, 4.438, -4.731], [-6.155, 1.778, -4.723], [-1.544, 4.442, -4.72], [-3.075, 1.764, -4.738], [-10.768, 4.441, -2.831], [0.0, 1.776, -2.831], [-7.692, 4.441, -2.831], [-9.23, 1.776, -2.831], [-4.615, 4.441, -2.831], [-6.153, 1.776, -2.831], [-1.538, 4.441, -2.831], [-3.077, 1.776, -2.831], [0.0, 3.553, -2.204], [-1.538, 0.888, -2.204], [-9.23, 3.553, -2.204], [-10.768, 0.888, -2.204], [-6.153, 3.553, -2.204], [-7.692, 0.888, -2.204], [-3.077, 3.553, -2.204], [-4.615, 0.888, -2.204], [0.0, 3.553, -0.317], [-1.538, 0.888, -0.317], [-9.23, 3.553, -0.317], [-10.768, 0.888, -0.317], [-6.153, 3.553, -0.317], [-7.692, 0.888, -0.317], [-3.077, 3.553, -0.317], [-4.615, 0.888, -0.317], [-9.23, 0.0, 0.314], [-10.768, 2.664, 0.314], [-6.153, 5.329, 0.314], [-7.692, 2.664, 0.314], [-3.077, 5.329, 0.314], [-4.615, 2.664, 0.314], [0.0, 0.0, 0.314], [-1.538, 2.664, 0.314], [-9.23, 0.0, 2.206], [-10.768, 2.664, 2.206], [-6.153, 5.329, 2.206], [-7.692, 2.664, 2.206], [-3.077, 5.329, 2.206], [-4.615, 2.664, 2.206], [0.0, 0.0, 2.206], [-1.538, 2.664, 2.206], [0.0, 3.553, 2.831], [-1.538, 0.888, 2.831], [-9.23, 3.553, 2.831], [-10.768, 0.888, 2.831], [-6.153, 3.553, 2.831], [-7.692, 0.888, 2.831], [-3.077, 3.553, 2.831], [-4.615, 0.888, 2.831], [0.0, 3.553, 4.719], [-1.539, 0.889, 4.717], [-9.229, 3.551, 4.723], [-10.764, 0.888, 4.72], [-6.154, 3.551, 4.723], [-7.692, 0.883, 4.724], [-3.078, 3.553, 4.719], [-4.62, 0.889, 4.72], [-10.768, 4.441, 5.346], [0.004, 1.775, 5.341], [-7.692, 4.435, 5.361], [-9.224, 1.776, 5.353], [-4.616, 4.441, 5.346], [-6.16, 1.776, 5.353], [-1.539, 4.444, 5.34], [-3.081, 1.775, 5.341], [-1.539, 4.448, 7.227], [-12.302, 1.775, 7.227], [-3.082, 1.774, 7.227], [-10.771, 4.442, 7.234], [-4.614, 4.442, 7.234], [-9.221, 1.776, 7.244], [-6.163, 1.776, 7.244], [-7.692, 4.431, 7.258], [-1.539, 2.672, 7.834], [-12.309, 5.325, 7.864], [-3.076, 5.325, 7.864], [-10.758, 2.663, 7.856], [-4.626, 2.663, 7.856], [-9.235, 5.332, 7.879], [-6.149, 5.332, 7.879], [-7.692, 2.652, 7.92], [-1.54, 2.653, 9.713], [-0.018, 5.297, 9.755], [-3.06, 5.296, 9.756], [-9.248, 5.32, 9.767], [-6.137, 5.32, 9.767], [-10.752, 2.638, 9.749], [-4.633, 2.638, 9.749], [-7.693, 2.611, 9.831], [-0.02, 1.769, 10.293], [-3.059, 1.769, 10.294], [-7.693, 4.474, 10.34], [-10.765, 4.403, 10.397], [-4.62, 4.402, 10.397], [-1.538, 4.386, 10.512], [-9.286, 1.734, 10.542], [-6.1, 1.734, 10.541], [-12.02, 0.169, 12.077], [-3.367, 0.168, 12.079], [-7.69, 3.023, 12.113], [-3.545, 2.891, 12.254], [-11.84, 2.891, 12.251], [-7.691, 0.449, 12.64], [-5.601, 1.398, 13.128], [-9.78, 1.398, 13.126], [-1.54, 1.519, 13.574], [-1.54, 4.14, 13.609], [-9.815, 4.086, 13.59], [-5.569, 4.086, 13.594], [-7.69, 2.75, 14.767], [-11.769, 0.145, 14.804], [-3.617, 0.148, 14.81], [-3.597, 2.788, 14.933], [-11.788, 2.786, 14.928], [-7.689, 0.088, 14.91], [-5.631, 1.464, 16.224], [-9.749, 1.465, 16.215], [-1.544, 1.442, 16.27], [-5.656, 4.128, 16.238], [-9.726, 4.129, 16.232], [-1.542, 4.118, 16.282], [-3.6, 2.786, 17.642], [-7.685, 2.796, 17.553], [-11.793, 2.79, 17.632], [-3.602, 0.125, 17.619], [-7.683, 0.133, 17.66], [-11.789, 0.131, 17.605], [-5.631, 4.124, 18.995], [-9.747, 4.126, 18.971], [-1.545, 4.134, 19.0], [-5.622, 1.456, 18.997], [-9.756, 1.458, 18.967], [-1.547, 1.468, 19.022], [-3.57, 0.144, 20.384], [-7.674, 0.113, 20.397], [-11.826, 0.146, 20.356], [-3.569, 2.8, 20.396], [-7.684, 2.75, 20.229], [-11.832, 2.798, 20.366], [-5.556, 1.47, 21.776], [-9.8, 1.466, 21.702], [-1.542, 1.45, 21.831], [-5.578, 4.14, 21.756], [-9.809, 4.147, 21.667], [-1.545, 4.117, 21.768]]}}], "notes_on_the_results": {"notes": ["in 2 of its 3 cells the two crystals have mixed, so the interface isn't abrupt: the barrier there is that of the mixed layer found, and not of the contact's own crystal and face, and the interface energy includes the heat of that reaction, as far as this thin cell and short search let it go", "the search could add or remove atoms at the chemical potentials given, as if from a reservoir, and the interface energy includes what that gained; had the two crystals been their only source, with pure elements left over, the same cells would give 1.51 J/m², or less if those elements reacted in turn"]}, "run_times": ["structure search with the learned potential PET-MAD, 3 runs (81 to 224 atoms): 508 to 1,050 s each on 16 vCPUs (AMD EPYC).", "r²SCAN relaxation in our DFT code, 3 runs (81 to 224 atoms): 173 to 2,159 s each on 16 vCPUs (Intel Xeon).", "r²SCAN single point in our DFT code (224 atoms): 2,782 s on 16 vCPUs (Intel Xeon).", "r²SCAN single point in our DFT code, 2 runs (81 to 203 atoms): 53 to 383 s each on 16 vCPUs (Intel Xeon)."]}